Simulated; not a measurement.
{"formula": "TaCoP", "space_group": "Pnma", "property": "magnetic ordering temperature, exchange couplings and magnons", "method": {"name": "r²SCAN linear response, with a classical Monte Carlo", "program": "The DFT code and UppASD 6.0.2"}, "notes": ["The spins are turned slightly, with all the electrons free to relax, and the energy is mapped on E = −Σ J e·e over pairs of unit vectors, so a positive J favours parallel spins.", "The model leaves out anisotropy, which can hold a collinear order against a small gain.", "The Curie–Weiss temperature is much rougher than an ordering temperature, and can have the wrong sign where couplings compete.", "A coupling's neighbours are the number of such pairs that an atom of its first site has, on average.", "The values leave out spin–orbit coupling.", "The remaining notes are on the crystal's structure and ground state.", "r²SCAN can give a metal moments that are too large, or that the real one lacks, and can choose the wrong order."], "caution": "Some of these results are doubtful; see the notes after them.", "structure": {"cell": {"a": 6.073, "b": 3.566, "c": 6.94}, "sites": [["Ta", "4c", 0.0223, 0.25, 0.1716], ["Co", "4c", 0.1439, 0.25, 0.5656], ["P", "4c", 0.2795, 0.25, 0.8796]], "relaxed_in": "r²SCAN", "starting_structure": "a calculated one from the Materials Project"}, "values": {"curie_temperature_K": null, "mean_field_temperature_K": 409, "curie_weiss_temperature_K": 407, "model_keeps_the_order": false, "magnon_bandwidth_meV": null, "mean_spins_with_what_they_induce_μB": {"Co": 0.74}, "chief_couplings": [{"pair": "Co–Co", "distance_Å": 2.66, "neighbours": 2, "J_meV": 31.9}, {"pair": "Co–Co", "distance_Å": 3.57, "neighbours": 2, "J_meV": 1.8}, {"pair": "Co–Co", "distance_Å": 3.97, "neighbours": 2, "J_meV": 6.4}, {"pair": "Co–Co", "distance_Å": 4.11, "neighbours": 4, "J_meV": 3.8}, {"pair": "Co–Co", "distance_Å": 4.77, "neighbours": 2, "J_meV": 2.5}, {"pair": "Co–Co", "distance_Å": 5.33, "neighbours": 4, "J_meV": 1.4}, {"pair": "Co–Co", "distance_Å": 5.33, "neighbours": 2, "J_meV": -0.2}, {"pair": "Co–Co", "distance_Å": 6.5, "neighbours": 4, "J_meV": 1.7}]}, "ground_state": {"method": "r²SCAN", "program": "dft", "energy_above_hull_meV_per_atom": 0, "magnetic_order": "ferromagnetic"}, "notes_on_the_results": {"notes": ["In this calculation it is a metal.", "All of one atom's couplings add up to: Co +105 meV. The model fades them out between 12 and 24 Å, and each sum is of the faded ones, though the chief couplings are given whole.", "Cooled in UppASD, the model ends in a spiral with a period of about 42 Å, 0.26 meV per spin below this order. That gain is 0.5% of the cooled state's energy. In that state the Co–Co pairs at 4.11 Å that are parallel in this order have a mean cosine of +0.87, and the Co–Co pairs at 7.80 Å that are parallel in this order have a mean cosine of +0.50.", "In a classical Monte Carlo (UppASD) the cooled state orders at 254 K, against 409 K in mean field. Since that state isn't the collinear order that was calculated, only the mean-field figure, which is nearly the same for both, is given as a value. Moments this small change their size as they turn, which the model leaves out, so the temperatures may be wrong by a factor of two or more.", "The response is on a k-mesh of 576 points, with a smearing of 0.1 eV.", "A metal's distant couplings converge slowly. In our test on 142 metals of up to 16 atoms, by the force theorem, a k-mesh 1.5 times as fine, with the couplings faded out by 36 Å, changed the mean-field temperature by a median 1%. It changed those stiffnesses and magnon speeds that we would give as values by a median 3%, and one in ten by over 14%, and it reversed the order's stability against small turns in 9 of the metals."]}, "run_times": {"this_property": ["r²SCAN single point (12 atoms, 108 k-points, spin-polarised, light settings): 13 s on 4 vCPUs (AMD EPYC).", "r²SCAN single point with exchange couplings (12 atoms, 576 k-points, spin-polarised): 30 min on 16 vCPUs (Intel Xeon).", "UppASD, classical Heisenberg Monte Carlo temperature scan with the model's ground state (4 spins and 3,108 couplings per cell, supercells of some thousands of spins): 9.0 min on 4 vCPUs (AMD EPYC).", "Together these used 8.7 vCPU-hours."]}}